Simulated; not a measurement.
{"formula": "Fe15O16", "space_group": "P1", "property": "relaxed structure and formation energy", "method": {"name": "r²SCAN+U (U = 2.5 eV on Fe)", "program": "dft", "known_error": "On oxides and halides with a U in our tests, it missed measured formation enthalpies by 0.03 eV per atom and volumes by 1% on average. Its competing phases and elements may have used any of our builds. Put on one zero, their energies agreed within 0.13 meV per atom in nine of ten, but about one magnetic run in fifty ended in another state."}, "notes": ["DFT took every step of the relaxation. No distortion of lower symmetry was looked for, except any that an order of spins or orbitals brings, so the crystal may be unstable against one.", "The hull is built from a list of measured and predicted phases of these elements, in the same method. Most of those were relaxed by a learned potential and then loosely by DFT, which in a few left the potential's cell as it was.", "The energies of the metals with a U, and of O₂, F₂ and Cl₂, each have a shift that is fitted to measured formation enthalpies.", "A label such as Fe1 counts that element's sites, in the structure's order.", "The formation energy is relative to Fe's fitted energy and O₂'s fitted energy.", "In our tests on oxides, the gap in r²SCAN with a U missed measured ones by 0.5 eV on average, and was about as often too wide as too narrow.", "r²SCAN+U can choose the wrong magnetic order, or give one to a crystal that really has none."], "caution": "Some of these results are doubtful; see the notes after them.", "values": {"formation_energy_eV_per_atom": -1.431, "energy_above_hull_meV_per_atom": 59, "band_gap_eV": 1.0, "gap_is_direct": false, "least_direct_gap_eV": 1.03, "density_g_per_cm3": 5.5, "volume_Å3_per_atom": 10.65, "magnetic_order": "ferrimagnetic", "kind_of_order_is_decided_in_this_method": true, "net_moment_μB_per_formula_unit": 4.0, "dimensions_of_bonding": 3, "is_polar": true, "nearest_neighbours_Å": {"Fe–O": 1.92}, "neighbours": {"Fe1, Fe8, Fe10, Fe11, Fe13 and Fe14": "6 O at 2.02 to 2.39 Å [FeO₆ octahedron, uneven bonds, angles 80 to 101°]", "Fe2 and Fe7": "6 O at 2.03 to 2.31 Å and 1 Fe at 2.75 to 2.77 Å [FeO₆ octahedron, uneven bonds, angles 79 to 101°]", "Fe3": "6 O at 2.00 to 2.13 Å [FeO₆ octahedron, angles 84 to 96°]", "Fe4, Fe6 and Fe15": "6 O at 2.05 to 2.27 Å [FeO₆ octahedron, uneven bonds, angles 80 to 99°]", "Fe5": "5 O (4 at 1.95 to 2.16 and 1 at 2.52 Å) and 3 Fe (1 at 2.55, 1 at 2.75 and 1 at 2.81 Å) [1 more O at 2.84 Å]", "Fe9": "5 O (4 at 1.96 to 2.13 and 1 at 2.51 Å) and 2 Fe at 2.55 and 2.77 Å [1 more O at 2.83 Å]", "Fe12": "4 O (1 at 1.92, 2 at 1.95 and 1 at 2.02 Å) and 2 Fe at 2.55 Å [FeO₄ tetrahedron, angles 90 to 117°]", "O1, O8 and O11": "6 Fe at 1.97 to 2.33 Å", "O2, O3, O5 and O15": "5 Fe at 1.95 to 2.31 Å", "O4, O6, O7 and O10": "6 Fe at 1.95 to 2.52 Å", "O9 and O14": "5 Fe at 2.02 to 2.32 Å", "O12 and O16": "4 Fe at 1.92 to 2.07 Å", "O13": "6 Fe at 2.04 to 2.23 Å"}, "lowest_mixture_of_other_formulas": [{"formula": "Fe3O4", "space_group": "Imma", "share_of_atoms": 0.903, "formation_energy_eV_per_atom": -1.65, "structure_is_from": "the Materials Project"}, {"formula": "Fe", "share_of_atoms": 0.097}], "energy_above_that_mixture_meV_per_atom": 59, "lower_form_from_a_second_start": {"space_group": "P-1", "cell": {"a": 6.067, "b": 6.169, "c": 8.667, "alpha": 90.14, "beta": 90.05, "gamma": 90.29}, "sites": [["Fe", "1a", 0, 0, 0], ["Fe", "1b", 0, 0, 0.5], ["Fe", "1c", 0, 0.5, 0], ["Fe", "1d", 0.5, 0, 0], ["Fe", "1e", 0.5, 0.5, 0], ["Fe", "1f", 0.5, 0, 0.5], ["Fe", "1g", 0, 0.5, 0.5], ["Fe", "2i", 0.2531, 0.7477, 0.2544], ["Fe", "2i", 0.255, 0.2574, 0.2565], ["Fe", "2i", 0.2547, 0.7396, 0.7429], ["Fe", "2i", 0.2569, 0.2543, 0.7465], ["O", "2i", 0.0009, 0.0257, 0.26], ["O", "2i", 0.0086, 0.5116, 0.2626], ["O", "2i", 0.2232, 0.7484, 0.0024], ["O", "2i", 0.2426, 0.2247, 0.5097], ["O", "2i", 0.2447, 0.7801, 0.4997], ["O", "2i", 0.264, 0.2323, 0.9838], ["O", "2i", 0.4885, 0.9955, 0.2634], ["O", "2i", 0.4992, 0.4802, 0.2302]]}}, "structure": {"cell": {"a": 6.204, "b": 6.201, "c": 8.584, "alpha": 89.84, "beta": 90.15, "gamma": 90.98}, "sites": [["Fe", "1a", 0, 0, 0], ["Fe", "1a", -0.0027, 0.4989, 0.0013], ["Fe", "1a", 0.0027, 0.4975, 0.4934], ["Fe", "1a", 0.0101, 0.995, 0.5019], ["Fe", "1a", 0.1758, 0.2637, 0.7639], ["Fe", "1a", 0.2615, 0.7566, 0.7471], ["Fe", "1a", 0.2622, 0.7615, 0.2438], ["Fe", "1a", 0.2614, 0.2477, 0.2522], ["Fe", "1a", 0.4936, 0.5834, 0.4867], ["Fe", "1a", 0.5067, 0.4952, 0.9919], ["Fe", "1a", 0.5118, 0.009, -0.0087], ["Fe", "1a", 0.533, 0.2203, 0.6229], ["Fe", "1a", 0.7463, 0.2439, 0.2535], ["Fe", "1a", 0.7552, 0.7571, 0.2426], ["Fe", "1a", 0.7636, 0.748, 0.7479], ["O", "1a", 0.0168, 0.0125, 0.2398], ["O", "1a", 0.0088, 0.5308, 0.7331], ["O", "1a", 0.0164, 0.99, 0.7603], ["O", "1a", 0.0205, 0.5073, 0.261], ["O", "1a", 0.2203, 0.7444, 0.4957], ["O", "1a", 0.2557, 0.7163, -0.0049], ["O", "1a", 0.2456, 0.2618, 0.518], ["O", "1a", 0.2565, 0.2484, 0.9862], ["O", "1a", 0.4964, 0.9917, 0.2256], ["O", "1a", 0.5083, 0.498, 0.7269], ["O", "1a", 0.4947, 0.4898, 0.2634], ["O", "1a", 0.5207, 0.9688, 0.7533], ["O", "1a", 0.7556, 0.7491, 0.0048], ["O", "1a", 0.7551, 0.2767, 0.0191], ["O", "1a", 0.7781, 0.7253, 0.4843], ["O", "1a", 0.7879, 0.2406, 0.4915]], "relaxed_in": "r²SCAN+U (U = 2.5 eV on Fe)", "before_relaxation": {"source": "a calculated one from the Materials Project", "space_group": "P1", "cell": {"a": 6.247, "b": 6.265, "c": 8.768, "alpha": 90.38, "beta": 90.45, "gamma": 90.09}, "sites": [["Fe", "1a", 0, 0, 0], ["Fe", "1a", 0.0002, 0.4966, 0.0061], ["Fe", "1a", 0.0087, 0.5019, 0.5008], ["Fe", "1a", 0.0164, 0.9967, 0.5061], ["Fe", "1a", 0.1908, 0.2599, 0.7667], ["Fe", "1a", 0.2622, 0.7541, 0.7536], ["Fe", "1a", 0.2661, 0.7611, 0.2512], ["Fe", "1a", 0.2671, 0.2465, 0.2593], ["Fe", "1a", 0.4999, 0.569, 0.4947], ["Fe", "1a", 0.5113, 0.4953, 0.9966], ["Fe", "1a", 0.5124, 0.007, 0.0022], ["Fe", "1a", 0.5497, 0.2122, 0.6301], ["Fe", "1a", 0.7556, 0.2496, 0.2551], ["Fe", "1a", 0.7585, 0.7618, 0.2538], ["Fe", "1a", 0.7665, 0.7474, 0.7548], ["O", "1a", 0.01, 0.0144, 0.245], ["O", "1a", 0.0143, 0.5288, 0.7388], ["O", "1a", 0.0164, 0.9921, 0.7601], ["O", "1a", 0.0268, 0.5039, 0.2671], ["O", "1a", 0.2262, 0.7416, 0.5014], ["O", "1a", 0.251, 0.7261, 0.0039], ["O", "1a", 0.2624, 0.2646, 0.5191], ["O", "1a", 0.2656, 0.2484, 0.9943], ["O", "1a", 0.4985, 0.997, 0.244], ["O", "1a", 0.5086, 0.4879, 0.7368], ["O", "1a", 0.5119, 0.4914, 0.2659], ["O", "1a", 0.5165, 0.9677, 0.7571], ["O", "1a", 0.749, 0.7502, 0.0123], ["O", "1a", 0.7631, 0.2676, 0.0127], ["O", "1a", 0.7808, 0.7307, 0.4953], ["O", "1a", 0.7962, 0.2507, 0.5008]]}}, "notes_on_the_results": {"notes": ["Through its 4 to 6 O, each Fe shares edges with 2 to 11 Fe, and corners with 5 to 12 Fe (Fe–O–Fe 104 to 178°).", "Started from a learned potential's guess instead, DFT relaxes the crystal into another form, with space group P-1 and 10.46 Å³ per atom, which is 25 meV per atom lower, and which the energy above the hull doesn't count. That form is ferrimagnetic, with moments of up to 3.98 μB within atomic spheres.", "Neighbours in that form: Fe1, Fe5, Fe8, Fe9, Fe10 and Fe11 have 6 O at 2.00 to 2.37 Å [FeO₆ octahedron, uneven bonds, angles 83 to 102°]. Fe2 has 6 O (4 at 2.02 and 2 at 2.09 Å) [FeO₆ octahedron, angles 86 to 94°]. Fe3 and Fe7 have 6 O at 2.04 to 2.31 Å [FeO₆ octahedron, uneven bonds, angles 82 to 98°]. Fe4 has 6 O (2 at 2.04 and 4 at 2.28 Å, the nearest two 180° apart) [FeO₆ octahedron, uneven bonds, angles 87 to 93°]. Fe6 has 6 O (4 at 2.05 and 2 at 2.09 Å) [FeO₆ octahedron, angles 83 to 97°]. O1, O3 and O6 have 6 Fe at 2.04 to 2.37 Å. O2 and O7 have 6 Fe at 2.05 to 2.28 Å. O4, O5 and O8 have 5 Fe at 2.00 to 2.27 Å. The shortest Fe–Fe distance is 2.97 Å.", "The other values and the later notes are of the crystal, and not of that form.", "No other structure of this formula was found to lie lower.", "The lowest calculated mixture of competing phases rests on the fitted energy of Fe, with which that metal's compounds are usually off by 0.1 eV for each of its atoms, and seldom by over 0.3. Alloys and other metal-rich compounds of Fe are left out in r²SCAN+U, and one of them might lower the mixture.", "Occupations of the d shells' natural orbitals, out of 1 for each spin, with U = 2.5 eV on Fe: Fe1, majority 1.00 × 3, 0.99 × 2 and minority 0.98, 0.15, 0.08, 0.05 × 2; Fe2, majority 1.00 × 3, 0.99, 0.98 and minority 0.96, 0.16, 0.08, 0.05 × 2; Fe3, majority 1.00 × 3, 0.99 × 2 and minority 0.29, 0.26, 0.11, 0.09 × 2; Fe4, majority 1.00 × 2, 0.99 × 3 and minority 0.98, 0.14, 0.08, 0.05, 0.04. Other sites are left out.", "The electrons with a U may settle in several states, and this is the lowest that a search found in this cell.", "The band gap is indirect, from the zone-boundary point k = (0, 0.5, 0) to the zone-boundary point k = (0, 0, 0.5). Both edges of the gap belong to the minority spin. The least direct gap within one spin lies at the zone-boundary point k = (0, 0, 0.5). Here k is in the reciprocal axes of the conventional cell."]}, "run_times": {"relaxation_and_ground_state": ["The learned potential PET-OMat, first guess at the structure, which DFT may not use (31 atoms): 15 s on 4 vCPUs (Intel Xeon).", "r²SCAN+U single point, 62 runs: from 16 s (31 atoms, 18 k-points, spin-polarised, light settings) to 16 min (31 atoms, 108 k-points, spin-polarised) on 16 vCPUs, summing to 3.1 h.", "r²SCAN+U single point, 4 runs (31 atoms, spin-polarised): from 31 s (18 k-points, light settings) to 5.0 min (36 k-points) on 4 vCPUs, summing to 9.7 min.", "r²SCAN+U single point, 3 runs (31 atoms, spin-polarised): from 5 s (36 k-points) to 25 s (144 k-points) on one H100 GPU, summing to 42 s.", "r²SCAN+U search for the lowest filling of the orbitals, 2 runs (31 atoms, 8 k-points, spin-polarised, light settings): 6.8 to 8.2 min each on 16 vCPUs (AMD EPYC).", "r²SCAN+U search for the lowest filling of the orbitals, 2 runs (31 atoms, 8 k-points, spin-polarised, light settings): 6.2 to 8.5 min each on 4 vCPUs (AMD EPYC).", "r²SCAN+U relaxation, 7 runs (31 atoms, spin-polarised): from 2.7 min (36 k-points, 6 steps) to 14 min (108 k-points, 12 steps) on 16 vCPUs, summing to 51 min.", "r²SCAN+U relaxation (31 atoms, 60 k-points, spin-polarised, 10 steps): 17 s on one H100 GPU.", "r²SCAN+U single point, 78 runs (31 atoms, spin-polarised, light settings): from 92 s (18 k-points) to 25 min (60 k-points) on 16 vCPUs, summing to 15 h.", "r²SCAN+U single point, 16 runs (spin-polarised, light settings): from 5.8 min (31 atoms, 64 k-points) to 24 min (62 atoms, 32 k-points) on 32 vCPUs, summing to 3.1 h.", "r²SCAN+U relaxation, with its SCF unconverged (31 atoms, 108 k-points, spin-polarised): 13 min on 16 vCPUs (AMD EPYC).", "r²SCAN+U relaxation (31 atoms, 108 k-points, spin-polarised, 2 steps): 4.3 min on one H100 GPU.", "r²SCAN+U single point, with its SCF unconverged (31 atoms, 18 k-points, spin-polarised, light settings): 9.5 min on 4 vCPUs (Intel Xeon Platinum 8488C).", "r²SCAN+U single point, with its SCF unconverged, 13 runs (62 atoms, spin-polarised, light settings): from 12 min to 56 min (both of those: 32 k-points) on 16 vCPUs (AMD EPYC), summing to 4.2 h.", "r²SCAN+U single point with band energies, 2 runs (31 atoms, 108 k-points, spin-polarised): 1.9 min (bands at 45 k-points) and 2.7 min (bands at 126 k-points) on 16 vCPUs (AMD EPYC).", "Together these used 477 vCPU-hours and 5.2 min of an H100."]}}